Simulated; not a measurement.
{"series": "Guests making the same hops into vacancies of amorphous Ta₅₀Si₂₀N₃₀, in which only the guest changes", "guest": "Mo", "host": "amorphous Ta₅₀Si₂₀N₃₀", "what": "One Mo atom on a site of Ta, hopping into a vacancy of that site's element beside it. A real glass needn't diffuse by vacancies, which can close up, above all when it's warm.", "method": "Plane-wave PAW DFT in our DFT code, in neutral cells at the host's own lattice, with a Gaussian smearing of 0.1 eV and no vibrational terms. r²SCAN relaxed the atoms to about 0.025 eV/Å, and ran climbing-image elastic bands to 0.06, at the one k-point (¼, ¼, ¼) and without the program's default test that a top has only one unstable direction. Its energies are single points with a search for lower electronic states, on a shifted 2×2×2 mesh, with a smooth cutoff centred on 510 eV, and are extrapolated to no smearing. PBEsol and RPBE have the same structures, scaled to the host's volume in that functional, with no relaxation or search of their own, so a very low barrier can come out negative. They start from r²SCAN's state, or for a foreign guest from V to Ni afresh, with a moment on it.", "search": "The learned potential PET-MAD-S 1.6 tried 24 random vacancies, each with up to three of its nearest like atoms. 23 stayed open at both ends of a hop with a barrier, and each took its easiest such hop. r²SCAN ran 12 of them for the host's own atom, and these are among those that it confirmed. So they aren't a fair sample of all its sites, and probably favour that atom over a guest. A guest starts from that atom's band. The potential also relaxed three bowed paths for it, and r²SCAN ran the lowest that went another way, if that was about as low. Other neighbours' hops, and the vacancy's way back round the guest, weren't tried.", "definitions": "The substitution energy is that of exchanging a host atom for the guest, with both elements as reservoirs. It and the binding count from any lower state to which the host relaxed once its atom was put back (host_settled_by_eV). A vacancy's formation energy is against its own element too. The binding is positive where the guest makes the vacancy cheaper to form. The barrier is the path's top over its start. The activation over the host's own atom is the guest's barrier, less that atom's on the same hop and less the binding. An element's reference is its crystal, relaxed in each functional: body-centred cubic Mo; body-centred cubic Ta. A rate is (kT/h) exp(−barrier/kT), with that prefactor assumed, for a guest that is already at the start. It ignores the hop back, and so is no rate of diffusion. Neighbours lie within 0.45 Å of the sum of the two covalent radii. Charges and volumes are Bader's, and are null where the program warned of unstable basins at or beside the guest, and for Be, whose charges proved erratic. Moments are Hirshfeld's, and in a host that is otherwise no magnet a small one on the cell alone may be an artefact. atoms_near lists those within 3.6 Å of the guest, by their x, y and z from it in Å. band is at the one k-point, and gives each image's distance of the guest from its start in Å, and its energy in eV. Of the other bands, an unfinished one was usually stopped as too high, so its top is no saddle, and one to no well ends under 0.05 eV below its top. band's_warnings are the program's own codes. estimated_change_at_a_relaxed_volume_eV comes from the pressures and the bulk modulus, and isn't included in any value.", "lab_check": "This sort of host hasn't been checked. In metallic glasses, changes between guests in the main method's mean activation over the host's own atom missed those in measured activation energies of diffusion by 105% of their size.", "known_errors": "Sites differ, and one guest's barriers in one host scatter by a median 60% of their mean. A missed path leaves a barrier too high. Twice as many bowed paths from another seed moved 48 barriers by a mean of 0.000 eV (0.0% of their mean size). Going from the one k-point to the mesh moved 1309 barriers of voids and vacancies by a mean of 0.05 eV (5% of their mean size), and a 3×3×3 mesh then moved 16 voids' barriers by a mean of 0.02 eV (1% of their mean size). VASP's r²SCAN, on the same structures, differed from 23 barriers by a mean of 0.005 eV (0.5% of their mean size). The test of a top's order left 13 voids' barriers unchanged, 12 of them in metallic glasses. Three more, in trial cells of nitrides, gave no comparison, as the repeat found a lower start. No larger cell was tried.", "the_host": {"cells": "3 periodic cells with no surface, chosen from four or five for a low energy and no strong Bragg peak, though so small a cell can be partly ordered or demixed. Learned potentials quenched them from the melt (NEP89, under 1 GPa, at about 9, 30 and 100 K/ps), with springs to keep hot anions from pairing. The learned PET-MAD-S 1.6 annealed each briefly and kept whichever of 750 or more local disturbances, swaps of unlike atoms among them, lowered it, and r²SCAN relaxed it to about zero stress. Such a glass can still settle further, and a deposited film can be more porous, less pure or crystalline.", "atoms_in_a_cell": {"N": 33, "Si": 22, "Ta": 55}, "in_r²SCAN_without_spin": {"density_g_cm3": 12.28, "one_cell's_rough_bulk_modulus_GPa": 220, "states_at_the_Fermi_level_per_eV_and_atom": 0.37, "mean_Bader_charges_e": {"N": -1.72, "Si": -0.85, "Ta": 1.37}}}, "over_the_hops": {"on_Ta_sites": {"substitution_energy_eV": {"count": 4, "mean": {"r²SCAN": 0.67, "PBEsol": 0.65, "RPBE": 0.59}, "r²SCAN's_range": [0.52, 0.82], "r²SCAN's_standard_error": 0.08, "methods'_agreement_beyond_0.05_eV": {"on_each_member's_sign": {"agree": 4, "disagree": 0}, "on_each_pair's_order": {"agree": 2, "disagree": 0, "too_close_to_tell": 4}}}, "binding_to_the_vacancy_eV": {"count": 3, "mean": {"r²SCAN": -0.16, "PBEsol": -0.18, "RPBE": -0.15}, "r²SCAN's_range": [-0.28, -0.07], "r²SCAN's_standard_error": 0.06, "methods'_agreement_beyond_0.05_eV": {"on_each_member's_sign": {"agree": 3, "disagree": 0}, "on_each_pair's_order": {"agree": 3, "disagree": 0}}}, "barrier_eV": {"count": 4, "mean": {"r²SCAN": 1.76, "PBEsol": 1.83, "RPBE": 1.65}, "r²SCAN's_range": [1.1, 2.6], "r²SCAN's_standard_error": 0.32, "methods'_agreement_beyond_0.05_eV": {"on_each_member's_sign": {"agree": 4, "disagree": 0}, "on_each_pair's_order": {"agree": 6, "disagree": 0}}}, "activation_over_the_host's_own_atom_eV": {"count": 3, "mean": {"r²SCAN": -0.15, "PBEsol": 0.01, "RPBE": -0.08}, "r²SCAN's_range": [-0.3, -0.01], "r²SCAN's_standard_error": 0.08, "methods'_agreement_beyond_0.05_eV": {"on_each_member's_sign": {"agree": 1, "disagree": 0, "too_close_to_tell": 2}, "on_each_pair's_order": {"agree": 2, "disagree": 0, "too_close_to_tell": 1}}}}}, "hops": [{"hop": 1, "cell": 1, "between_sites_of": "Ta", "barrier_eV": {"r²SCAN": 1.46, "PBEsol": 1.47, "RPBE": 1.34}, "end_over_start_eV": {"r²SCAN": 0.36, "PBEsol": 0.28, "RPBE": 0.34}, "substitution_energy_eV": {"r²SCAN": 0.82, "PBEsol": 0.7, "RPBE": 0.71}, "binding_to_the_vacancy_eV": {"r²SCAN": -0.07, "PBEsol": -0.08, "RPBE": -0.06}, "activation_over_the_host's_own_atom_eV": {"r²SCAN": -0.3, "PBEsol": -0.1, "RPBE": -0.21}, "barrier_of_the_host's_own_atom_eV": {"r²SCAN": 1.83, "PBEsol": 1.65, "RPBE": 1.61}, "vacancy's_formation_energy_with_no_guest_eV": {"r²SCAN": 1.97, "PBEsol": 2.22, "RPBE": 1.62}, "log10_of_the_hop's_rate_per_s": {"100 °C": {"r²SCAN": -6.9, "PBEsol": -6.9, "RPBE": -5.2, "spread": 1.7}, "400 °C": {"r²SCAN": 2.2, "PBEsol": 2.2, "RPBE": 3.1, "spread": 0.9}}, "in_r²SCAN": {"with_no_vacancy": {"distance_from_the_site_Å": 0.1, "neighbours": {"N": {"count": 2, "shortest_Å": 2.03, "mean_Å": 2.12}, "Si": {"count": 3, "shortest_Å": 2.54, "mean_Å": 2.65}, "Ta": {"count": 9, "shortest_Å": 2.88, "mean_Å": 3.21}}, "charge_e": 0.59, "volume_Å³": 15.7, "moment_μB": 0.0}, "at_the_start": {"neighbours": {"N": {"count": 2, "shortest_Å": 1.98}, "Si": {"count": 3, "shortest_Å": 2.55, "mean_Å": 2.66}, "Ta": {"count": 7, "shortest_Å": 2.99, "mean_Å": 3.21}}, "charge_e": 0.72, "volume_Å³": 16.7, "moment_μB": 0.0, "atoms_near": "N -1.42 0.75 -1.15; N 1.29 1.59 0.70; Si -0.45 -0.88 2.36; Si -1.63 -1.94 0.44; Si 2.57 -1.24 0.07; Ta -2.27 1.88 0.53; Ta 0.02 1.76 2.42; Ta 2.62 1.15 -0.94; Ta 0.68 -3.07 -0.49; Ta -3.15 -0.40 -0.88; Ta -0.69 2.40 -2.18; N -1.11 3.36 -0.37; Si 1.72 -2.12 2.29"}, "at_the_top": {"neighbours": {"N": {"count": 1}, "Si": {"count": 3, "shortest_Å": 2.58, "mean_Å": 2.73}, "Ta": {"count": 8, "shortest_Å": 2.71, "mean_Å": 3.19}}, "charge_e": 0.41, "volume_Å³": 17.4, "moment_μB": 0.3, "cell's_moment_μB": 0.3, "moment's_size_in_each_method_μB": {"r²SCAN": 0.3, "PBEsol": 0.0, "RPBE": 0.0}, "atoms_near": "N -1.37 1.49 0.39; Si 0.15 -0.12 -2.58; Si -1.40 -1.16 1.86; Ta 0.88 -2.34 1.05; Ta 2.34 -0.52 -1.31; Si 2.58 -0.41 1.46; N -2.73 -0.67 -1.10; Ta -1.86 -2.44 -0.47; Ta -3.16 0.27 0.63; Ta -0.66 3.11 -0.66; Ta 2.62 2.00 0.60; Ta 0.40 -2.56 -2.42; Ta 1.32 2.17 -2.53"}, "moving_most_across_the_top": "the guest", "at_the_end": {"neighbours": {"N": {"count": 2, "shortest_Å": 2.03}, "Si": {"count": 3, "shortest_Å": 2.73, "mean_Å": 2.82}, "Ta": {"count": 8, "shortest_Å": 2.9, "mean_Å": 3.12}}, "charge_e": 0.69, "volume_Å³": 16.5, "moment_μB": 0.0}, "jump_Å": 2.34, "neighbours_left_behind": 7, "other_atoms_that_moved_over_1_Å": [], "band": [[0.0, 0.0], [0.1, 0.03], [0.4, 0.05], [1.1, 0.81], [1.52], [2.2, 0.65], [2.3, 0.32]], "band's_warnings": ["neb_end_point"], "moved_with_spin": false, "rise_in_the_cell's_pressure_from_start_to_top_GPa": 0.27, "estimated_change_at_a_relaxed_volume_eV": {"barrier": 0.01}}}, {"hop": 2, "cell": 1, "between_sites_of": "Ta", "doubts": ["Some of these results are doubtful; see the notes after them."], "barrier_eV": {"r²SCAN": 1.89, "PBEsol": 2.01, "RPBE": 1.79}, "end_over_start_eV": {"r²SCAN": 0.72, "PBEsol": 0.67, "RPBE": 0.59}, "substitution_energy_eV": {"r²SCAN": 0.55, "PBEsol": 0.53, "RPBE": 0.49}, "binding_to_the_vacancy_eV": {"r²SCAN": -0.14, "PBEsol": -0.17, "RPBE": -0.13}, "activation_over_the_host's_own_atom_eV": {"r²SCAN": -0.14, "PBEsol": 0.01, "RPBE": -0.03}, "barrier_of_the_host's_own_atom_eV": {"r²SCAN": 2.17, "PBEsol": 2.18, "RPBE": 1.96}, "vacancy's_formation_energy_with_no_guest_eV": {"r²SCAN": 1.05, "PBEsol": 1.35, "RPBE": 0.87}, "log10_of_the_hop's_rate_per_s": {"100 °C": {"r²SCAN": -12.7, "PBEsol": -14.2, "RPBE": -11.3, "spread": 2.9}, "400 °C": {"r²SCAN": -1.0, "PBEsol": -1.9, "RPBE": -0.3}}, "in_r²SCAN": {"with_no_vacancy": {"distance_from_the_site_Å": 0.1, "neighbours": {"N": {"count": 2, "shortest_Å": 2.18, "mean_Å": 2.24}, "Si": {"count": 3, "shortest_Å": 2.53, "mean_Å": 2.63}, "Ta": {"count": 9, "shortest_Å": 2.91, "mean_Å": 3.24}}, "charge_e": 0.48, "volume_Å³": 16.3, "moment_μB": 0.0}, "at_the_start": {"neighbours": {"N": {"count": 2, "shortest_Å": 2.17, "mean_Å": 2.25}, "Si": {"count": 4, "shortest_Å": 2.51, "mean_Å": 2.76}, "Ta": {"count": 8, "shortest_Å": 2.9, "mean_Å": 3.26}}, "charge_e": 0.59, "volume_Å³": 16.7, "moment_μB": 0.0}, "at_the_top": {"neighbours": {"N": {"count": 1, "shortest_Å": 2.05, "mean_Å": 2.05}, "Si": {"count": 4, "shortest_Å": 2.38, "mean_Å": 2.57}, "Ta": {"count": 3, "shortest_Å": 3.04, "mean_Å": 3.12}}, "charge_e": 0.63, "volume_Å³": 17.9, "moment_μB": 1.5, "cell's_moment_μB": 1.9, "moment's_size_in_each_method_μB": {"r²SCAN": 1.5, "PBEsol": 0.3, "RPBE": 1.1}, "atoms_near": "N 0.96 1.63 -0.80; Si -0.89 -0.89 2.02; Si 0.35 -2.51 -0.22; Si -2.09 1.60 0.15; Si 0.70 1.00 2.45; Ta 0.19 2.94 0.75; N 0.39 -1.13 -2.82; Ta 1.55 0.59 -2.63; Ta -2.17 -2.37 0.19; Si -2.58 -0.96 -1.98; N -0.47 1.49 -3.16"}, "moving_most_across_the_top": "the guest", "at_the_end": {"neighbours": {"N": {"count": 2, "shortest_Å": 2.16, "mean_Å": 2.4}, "Si": {"count": 4, "shortest_Å": 2.4, "mean_Å": 2.65}, "Ta": {"count": 7, "shortest_Å": 2.83, "mean_Å": 3.17}}, "charge_e": 0.5, "volume_Å³": 16.0, "moment_μB": 0.0}, "jump_Å": 3.01, "neighbours_left_behind": 9, "other_atoms_that_moved_over_1_Å": [], "band": [[0.0, 0.0], [0.3, 0.28], [0.8, 1.3], [1.5, 1.84], [1.9], [2.5, 1.48], [2.8, 0.94], [3.0, 0.78]], "moved_with_spin": false, "rise_in_the_cell's_pressure_from_start_to_top_GPa": 0.7, "estimated_change_at_a_relaxed_volume_eV": {"barrier": 0.01}}, "notes_on_the_results": {"doubts": ["The single points' electronic states put r²SCAN's barrier about 0.1 eV lower than those in which the atoms were moved."]}}, {"hop": 3, "cell": 2, "between_sites_of": "Ta", "barrier_eV": {"r²SCAN": 1.1, "PBEsol": 1.3, "RPBE": 1.04}, "end_over_start_eV": {"r²SCAN": 0.5, "PBEsol": 0.49, "RPBE": 0.45}, "substitution_energy_eV": {"r²SCAN": 0.78, "PBEsol": 0.69, "RPBE": 0.69}, "binding_to_the_vacancy_eV": {"r²SCAN": -0.28, "PBEsol": -0.3, "RPBE": -0.27}, "activation_over_the_host's_own_atom_eV": {"r²SCAN": -0.01, "PBEsol": 0.13, "RPBE": 0.01}, "barrier_of_the_host's_own_atom_eV": {"r²SCAN": 1.39, "PBEsol": 1.46, "RPBE": 1.3}, "vacancy's_formation_energy_with_no_guest_eV": {"r²SCAN": 1.2, "PBEsol": 1.54, "RPBE": 0.99}, "log10_of_the_hop's_rate_per_s": {"100 °C": {"r²SCAN": -2.0, "PBEsol": -4.7, "RPBE": -1.1, "spread": 3.6}, "400 °C": {"r²SCAN": 4.9, "PBEsol": 3.4, "RPBE": 5.4, "spread": 2.0}}, "in_r²SCAN": {"with_no_vacancy": {"distance_from_the_site_Å": 0.1, "neighbours": {"N": {"count": 3, "shortest_Å": 2.17, "mean_Å": 2.22}, "Si": {"count": 3, "shortest_Å": 2.45, "mean_Å": 2.58}, "Ta": {"count": 7, "shortest_Å": 2.7, "mean_Å": 3.1}}, "charge_e": 0.74, "volume_Å³": 14.3, "moment_μB": 0.0}, "at_the_start": {"neighbours": {"N": {"count": 3, "shortest_Å": 2.04, "mean_Å": 2.2}, "Si": {"count": 3, "shortest_Å": 2.47, "mean_Å": 2.56}, "Ta": {"count": 7, "shortest_Å": 3.07, "mean_Å": 3.29}}, "charge_e": 0.96, "volume_Å³": 15.4, "moment_μB": 0.0, "atoms_near": "N 0.46 -1.97 -0.30; N -1.15 1.46 1.23; N 2.26 0.21 -0.45; Si -0.40 1.30 -2.06; Si -2.03 -0.36 -1.59; Si 0.57 -0.49 2.50; Ta 2.51 1.06 1.42; Ta 2.27 -1.60 -1.41; Ta -3.00 0.62 0.85; Ta 1.96 2.05 -1.45; N 1.69 2.81 0.55; Ta -0.77 -2.85 -1.79; Ta 0.28 2.70 2.21; Ta -1.51 3.21 0.01"}, "at_the_top": {"neighbours": {"N": {"count": 2, "shortest_Å": 2.0, "mean_Å": 2.3}, "Si": {"count": 3, "shortest_Å": 2.34, "mean_Å": 2.57}, "Ta": {"count": 5, "shortest_Å": 2.84, "mean_Å": 3.25}}, "charge_e": 0.64, "volume_Å³": 17.3, "moment_μB": 0.6, "cell's_moment_μB": 0.5, "moment's_size_in_each_method_μB": {"r²SCAN": 0.6, "PBEsol": 0.0, "RPBE": 0.0}, "atoms_near": "N 1.28 -0.71 -1.36; Si 1.42 0.76 1.70; Si 0.51 -1.65 1.81; N -0.44 2.54 0.43; Ta -2.25 1.74 -0.04; Si -1.23 0.63 -2.50; Ta 1.99 -2.39 -0.32; N -1.57 -2.31 -1.43; Ta -0.03 -1.77 -2.77; Ta -0.78 1.82 2.68; N -3.36 -0.24 -0.02"}, "moving_most_across_the_top": "the guest", "at_the_end": {"neighbours": {"N": {"count": 3, "shortest_Å": 2.12, "mean_Å": 2.24}, "Si": {"count": 3, "shortest_Å": 2.52, "mean_Å": 2.69}, "Ta": {"count": 8, "shortest_Å": 2.9, "mean_Å": 3.26}}, "charge_e": 0.78, "volume_Å³": 16.0, "moment_μB": 0.0}, "jump_Å": 2.35, "neighbours_left_behind": 8, "other_atoms_that_moved_over_1_Å": [], "band": [[0.0, 0.0], [0.2, 0.15], [0.6, 0.55], [1.0, 0.69], [1.11], [2.2, 0.64], [2.4, 0.41]], "moved_with_spin": false, "rise_in_the_cell's_pressure_from_start_to_top_GPa": 0.51, "estimated_change_at_a_relaxed_volume_eV": {"barrier": 0.0}}}, {"hop": 4, "cell": 3, "between_sites_of": "Ta", "no_binding": "Beside the vacancy the guest led to an arrangement that is lower for the host's own atom too, and that gain would count as binding.", "doubts": ["Some of these results are doubtful; see the notes after them."], "barrier_eV": {"r²SCAN": 2.6, "PBEsol": 2.55, "RPBE": 2.45}, "end_over_start_eV": {"r²SCAN": 0.82, "PBEsol": 1.05, "RPBE": 0.8}, "substitution_energy_eV": {"r²SCAN": 0.52, "PBEsol": 0.68, "RPBE": 0.45}, "barrier_of_the_host's_own_atom_eV": {"r²SCAN": 1.68, "PBEsol": 1.61, "RPBE": 1.57}, "log10_of_the_hop's_rate_per_s": {"100 °C": {"r²SCAN": -22.2, "PBEsol": -21.5, "RPBE": -20.2, "spread": 2.0}, "400 °C": {"r²SCAN": -6.3, "PBEsol": -5.9, "RPBE": -5.2, "spread": 1.1}}, "in_r²SCAN": {"with_no_vacancy": {"distance_from_the_site_Å": 0.5, "neighbours": {"N": {"count": 1, "shortest_Å": 2.08, "mean_Å": 2.08}, "Si": {"count": 4, "shortest_Å": 2.57, "mean_Å": 2.63}, "Ta": {"count": 7, "shortest_Å": 2.62, "mean_Å": 3.11}}, "charge_e": 0.33, "volume_Å³": 16.2, "moment_μB": 0.0}, "at_the_start": {"neighbours": {"N": {"count": 2, "shortest_Å": 2.16, "mean_Å": 2.18}, "Si": {"count": 3, "shortest_Å": 2.49, "mean_Å": 2.57}, "Ta": {"count": 7, "shortest_Å": 2.79, "mean_Å": 3.19}}, "charge_e": 0.48, "volume_Å³": 16.3, "moment_μB": 0.0}, "at_the_top": {"neighbours": {"N": {"count": 3, "shortest_Å": 2.12, "mean_Å": 2.17}, "Si": {"count": 3, "shortest_Å": 2.52, "mean_Å": 2.71}, "Ta": {"count": 6, "shortest_Å": 2.74, "mean_Å": 3.16}}, "charge_e": 0.93, "volume_Å³": 15.0, "moment_μB": 0.6, "cell's_moment_μB": 0.7, "moment's_size_in_each_method_μB": {"r²SCAN": 0.6, "PBEsol": 0.0, "RPBE": 0.0}, "atoms_near": "N -0.31 0.92 1.88; N 0.11 2.08 -0.66; N 1.36 -0.69 -1.58; Si -1.45 -2.06 0.06; Si -0.71 -1.48 -2.11; Ta 0.60 0.96 -2.49; N 2.60 1.10 0.33; Si -2.72 1.09 0.08; Ta -0.67 -0.88 2.76; Ta -0.89 2.70 1.15; Ta 1.74 1.21 2.35; Si 2.24 -1.33 2.21; Ta 2.04 2.75 -0.58; Ta -2.65 0.29 -2.38"}, "moving_most_across_the_top": "the guest", "at_the_end": {"neighbours": {"N": {"count": 2, "shortest_Å": 2.14, "mean_Å": 2.16}, "Si": {"count": 3, "shortest_Å": 2.42, "mean_Å": 2.6}, "Ta": {"count": 7, "shortest_Å": 2.83, "mean_Å": 3.11}}, "charge_e": 0.44, "volume_Å³": 17.2, "moment_μB": 0.0}, "jump_Å": 2.67, "neighbours_left_behind": 8, "other_atoms_that_moved_over_1_Å": ["Si 1.2"], "band": [[0.0, 0.0], [0.1, 0.34], [0.6, 1.37], [1.2, 1.86], [1.3, 2.01], [2.64], [2.0, 2.39], [2.5, 1.8], [2.6, 1.16], [2.7, 0.94]], "moved_with_spin": false, "rise_in_the_cell's_pressure_from_start_to_top_GPa": 0.54, "estimated_change_at_a_relaxed_volume_eV": {"barrier": 0.02}}, "notes_on_the_results": {"doubts": ["At the start, a host atom lies over 1 Å from its place in the hop of the host's own atom."]}}], "run_times": ["r²SCAN relaxations and elastic bands in our DFT code, for a hop into a vacancy, 7 runs (109 atoms): 32 to 50 s each on one H200.", "searches for lower electronic states, and single points in r²SCAN, PBEsol and RPBE, in our DFT code, 12 runs (109 to 110 atoms): 40 to 133 s each on one H200.", "a search for paths on the learned potential PET-MAD-S 1.6, 4 runs (109 atoms): 584 to 776 s each on 4 vCPUs (AMD EPYC).", "r²SCAN relaxations in our DFT code, of a guest on the host's site, 4 runs (110 atoms): 199 to 333 s each on 8 vCPUs (AMD EPYC, Intel Xeon).", "searches for lower electronic states, and single points in r²SCAN, PBEsol and RPBE, in our DFT code, 3 runs (109 to 110 atoms): 42 to 135 s each on one H100.", "r²SCAN relaxations and elastic bands in our DFT code, for a hop into a vacancy (109 atoms): 89 s on one H100.", "r²SCAN relaxation of an element's crystal in our DFT code, 2 runs (1 atoms): 9 to 11 s each on 8 vCPUs (AMD EPYC).", "PBEsol relaxation of an element's crystal in our DFT code, 2 runs (1 atoms): 7 to 8 s each on 8 vCPUs (AMD EPYC).", "RPBE relaxation of an element's crystal in our DFT code, 2 runs (1 atoms): 6 to 9 s each on 8 vCPUs (AMD EPYC)."]}